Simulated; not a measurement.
{"formula": "La4N2Te3", "space_group": "C2/m", "property": "band gap under pressure", "method": {"name": "r²SCAN+rVV10, from cells of slightly less and more volume with the shape and atoms relaxed, at 0 K", "program": "dft", "known_error": "In our tests of r²SCAN on nine mostly stiff crystals without moments, the gap's dE/d ln V was on average 1.0 eV from the measured one and its dE/dP 7 meV per GPa, though a soft crystal's error per GPa can be many times that."}, "notes": ["The slopes leave out spin–orbit coupling, which can change them.", "The remaining notes are on the crystal's structure and ground state.", "Without spin–orbit coupling, a narrow gap in r²SCAN+rVV10 of a compound of Sb, Te, Hg or Tl can be too wide as well as too narrow.", "With spin–orbit coupling a gap in r²SCAN+rVV10 is usually too narrow, so it needn't be nearer the real one than the gap without."], "caution": "The crystal's structure or ground state is in some doubt; see the notes after the results.", "values": {"gap_slope_with_pressure_meV_per_GPa": -36.5, "gap_slope_with_log_volume_eV": 1.72, "least_direct_gap_slope_with_log_volume_eV": 3.77, "hydrostatic_bulk_modulus_GPa": 47.2}, "structure": {"cell": {"a": 14.354, "b": 4.306, "c": 9.781, "beta": 121.31}, "sites": [["La", "4i", 0.1255, 0, 0.4139], ["La", "4i", 0.3086, 0, 0.8628], ["N", "4i", 0.3066, 0, 0.6359], ["Te", "2a", 0, 0, 0], ["Te", "4i", 0.3863, 0, 0.2783]], "relaxed_in": "r²SCAN+rVV10", "starting_structure": "a calculated one from the Alexandria database"}, "ground_state": {"method": "r²SCAN+rVV10", "program": "dft", "energy_above_hull_meV_per_atom": 33, "band_gap_eV": 1.13, "band_gap_with_spin_orbit_eV": 0.99, "magnetic_order": "none"}, "notes_on_the_results": {"notes": ["With 2% less and more volume (steps of 0.02 in ln V), and the shape and atoms relaxed, the pressure changes by +0.99 and −0.90 GPa, which is a bulk modulus of 47.2 GPa. Each 1% of volume changes a by 0.43%, b by 0.28% and c by 0.42%, and the angles too.", "The r²SCAN+rVV10 gap changes by −35 meV when squeezed and by +34 meV when stretched, so dE/d ln V is 1.72 eV and dE/dP is −36.5 meV per GPa.", "The least direct gap changes by −76 meV when squeezed and by +75 meV when stretched, so its dE/d ln V is 3.77 eV and its dE/dP is −80.0 meV per GPa.", "The remaining notes are on the crystal's structure and ground state.", "The crystal lies 33 meV per atom above another structure of this formula, one from the Materials Project in space group Pnma."]}, "run_times": {"this_property": ["r²SCAN+rVV10 relaxation in a fixed cell, 9 runs (9 atoms, 144 k-points): from 12 s (4 steps) to 20 s (5 steps) on 16 vCPUs (AMD EPYC), summing to 2.5 min.", "r²SCAN+rVV10 single point with band energies, 3 runs (9 atoms, 48 k-points, bands at 60 k-points): 8 to 10 s each on 16 vCPUs (AMD EPYC), summing to 27 s.", "Together these used 47 vCPU-minutes."]}}